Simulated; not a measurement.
{"material": "amorphous SiO₂/largely crystalline HfO₂ with an oxide layer of 75% Y and 25% Tl", "family": "dipole layers between amorphous silica and largely crystalline hafnia", "design": {"dopant": "Tl", "codopant": "Y", "share": 75}, "added_cations_1e14_per_cm2": {"Tl": 1.81, "Y": 5.44}, "method": "Learned potentials made this structure. NEP89 quenched the two films, and PET-MAD relaxed them, and then, with every mass set to 25 u, melted the middle of the stack at 5000 K, held it at 3200 K for 4.5 ps, cooled it to 1400 K in 9 ps and then to 100 K, and relaxed it. r²SCAN at 500 eV (PAW, Γ point, dipole correction) then relaxed it for up to 12 steps, towards 0.12 eV/Å. Atoms tagged 0 stayed where the potentials put them, and those tagged 2 moved as one body. The undoped stacks' and crystalline oxides' values were calculated beforehand in the DFT code, with the same PAW files. A threshold shift is the vacuum step of a blank, which is the same stack with a layer of HfO₂, less this stack's.", "check_against_measurements": "This method missed its check: for six elements, differences between mean shifts were 0.32 V off, where 0.25 was allowed and predicting no change gives 0.44. That supports a large change's direction, and not its size. The other quantities are unchecked. No measured shift was compared for Tl. Measured with Y alone, in other stacks: −0.14 V for 0.1 nm of its oxide, and −0.22 V for 0.7 nm (Zheng et al., IEEE Transactions on Electron Devices, 2022).", "limits": "There is no silicon channel, gate metal or fixed charge, and the layer was put at the interface by hand. The potentials have no explicit long-range electrostatics. PET-MAD's energies favour large dipoles more than r²SCAN's do, so it probably exaggerates differences between layers. The slab's free faces can set its gap. The melt's height is fixed by an assumed volume for each oxide, which the added thickness mostly repeats.", "note": "This is one small glass. Its step scatters from glass to glass by 0.6 to 1.2 V, depending on the layer, so only the mean of many is a prediction. A state's shares are as the DFT code divides it among the atoms, and another division would give other shares.", "zero_of_the_shifts": "The blank only adds HfO₂ to HfO₂, which should shift nothing, yet its vacuum step lies 0.26 ± 0.05 V from that of the stack with no layer, for an unknown cause. So the zero of these shifts is unsure by about that much, and those from the blank were mostly more negative than the measured ones.", "threshold_shift_of_all_cells_V": {"mean": -0.614, "standard_error": 0.071, "cells": 126, "mean_from_the_stack_with_no_layer": -0.345}, "r2SCAN": {"vacuum_step_hafnia_less_silica_eV": -0.154, "slab_gap_eV": 3.512, "highest_filled_state_shares": {"Si": 0.03, "O": 0.63, "Hf": 0.01, "Y": 0.01, "Tl": 0.32}, "lowest_empty_state_shares": {"Si": 0.01, "O": 0.35, "Hf": 0.05, "Y": 0.25, "Tl": 0.34}, "threshold_shift_V": -1.763, "largest_force_left_eV_per_angstrom": 0.106, "dopants": {"Tl": {"effective_coordination_number": 3.96, "oxygen_bond_angstrom": 2.688, "share_of_its_oxygens_on_Si": 0.6, "share_of_its_oxygens_on_Hf": 0.6}, "Y": {"effective_coordination_number": 5.02, "oxygen_bond_angstrom": 2.251, "share_of_its_oxygens_on_Si": 0.68, "share_of_its_oxygens_on_Hf": 0.43}}, "Si_O_Si_bridges": 39, "oxygens_on_one_Si": 18, "O_O_bonds": 0}, "structure_from_the_learned_potentials": {"cell_angstrom": [10.5, 10.5, 29.0], "elements": "Si Si O O Si O Si O O O O O Si O O O Si O O O O Si O O Si O O O O O Si O O O O O O Si O O Si O O O Si O O O O O O Si O Si O O O Si O Si Si O Si Si Si Si Si O Si O Si O O O O Hf O Hf O O Hf O O Hf Hf Hf O Hf Hf O Hf O O O O O O O O Hf Hf O O O Hf Hf O Hf O O O O O Hf O O Hf Hf O O O Hf O O O O O Hf O O O Hf Hf O O O O Hf Hf Hf O O O O O O O Y O O Y O O Tl Y O Tl O Y Y Y O", "tags": "111011001010100101001111001110011000111011100111001000000111101000000110222122221111121121111222212122212212221121122211112111211122212211212121111111111111111111", "positions_angstrom": [[9.047, 7.268, 11.513], [8.726, 2.156, 10.715], [9.602, 7.565, 9.984], [8.092, 8.083, 7.721], [0.303, 3.08, 9.003], [10.389, 6.642, 12.192], [3.524, 4.917, 7.746], [3.116, 3.634, 6.802], [4.346, 3.344, 11.594], [4.098, 6.416, 5.254], [4.134, 4.621, 15.241], [0.769, 2.7, 5.825], [2.234, 8.931, 13.944], [2.774, 8.664, 6.224], [2.64, 6.227, 7.387], [8.518, 8.593, 12.206], [5.498, 5.743, 5.886], [0.615, 4.551, 9.525], [1.29, 6.825, 5.298], [4.812, 10.078, 5.818], [2.469, 0.258, 10.582], [3.936, 5.83, 16.308], [4.232, 8.799, 10.608], [1.91, 8.398, 9.429], [6.309, 0.128, 6.012], [5.06, 5.32, 7.393], [7.354, 8.072, 14.61], [3.099, 6.518, 11.494], [3.526, 4.485, 9.302], [6.863, 2.955, 7.456], [2.055, 2.389, 6.781], [5.277, 2.301, 9.367], [7.9, 6.154, 11.304], [10.346, 6.828, 7.64], [1.585, 2.335, 8.339], [8.13, 5.674, 8.734], [0.756, 0.83, 15.848], [2.479, 0.726, 12.127], [5.989, 4.783, 10.061], [6.619, 6.899, 5.83], [7.915, 9.219, 13.601], [10.215, 2.056, 10.128], [9.684, 6.376, 14.861], [3.594, 10.123, 8.253], [2.75, 7.057, 5.993], [8.274, 3.717, 10.649], [7.608, 1.408, 9.738], [5.596, 7.246, 12.41], [6.418, 1.572, 5.253], [9.166, 7.465, 5.398], [6.607, 10.14, 13.335], [3.431, 10.082, 6.647], [10.021, 4.987, 5.888], [7.791, 7.989, 6.113], [2.642, 0.963, 6.283], [6.151, 4.342, 5.279], [6.517, 0.387, 7.597], [4.191, 7.667, 11.839], [2.852, 9.564, 15.297], [3.039, 9.489, 9.688], [4.759, 3.72, 10.102], [9.66, 3.036, 7.808], [7.56, 5.058, 10.144], [9.029, 7.041, 8.56], [10.364, 6.546, 6.028], [6.956, 3.012, 5.822], [6.589, 1.735, 8.483], [8.534, 3.008, 5.426], [9.867, 3.431, 6.234], [9.126, 9.954, 14.379], [0.394, 6.359, 13.816], [7.341, 9.453, 5.56], [5.965, 7.477, 23.741], [8.357, 9.226, 21.734], [3.157, 0.476, 23.688], [3.171, 5.744, 19.66], [5.636, 2.227, 21.93], [9.774, 0.473, 22.219], [5.964, 0.477, 23.741], [3.108, 9.228, 21.731], [1.004, 6.752, 17.675], [1.624, 5.125, 18.751], [4.968, 0.58, 15.98], [5.031, 2.655, 15.612], [10.386, 0.161, 17.533], [7.108, 9.226, 23.318], [1.745, 0.203, 18.349], [8.569, 2.335, 19.544], [4.523, 7.477, 22.214], [3.946, 0.78, 12.735], [2.888, 9.442, 19.577], [4.34, 0.275, 19.989], [4.944, 7.092, 16.07], [5.636, 5.726, 21.929], [3.107, 2.228, 21.732], [0.715, 0.474, 23.744], [3.107, 5.73, 21.732], [5.894, 2.65, 13.904], [8.405, 3.978, 23.693], [8.668, 5.66, 19.469], [1.86, 5.724, 23.319], [5.964, 3.978, 23.743], [0.385, 9.225, 21.931], [3.941, 9.296, 17.888], [7.11, 5.726, 23.319], [1.86, 2.224, 23.319], [4.449, 5.535, 17.905], [7.109, 2.226, 23.319], [0.715, 3.975, 23.747], [3.156, 3.977, 23.687], [8.654, 9.664, 17.769], [6.376, 9.259, 19.375], [8.357, 2.228, 21.735], [5.518, 7.677, 18.117], [9.36, 0.396, 20.024], [3.157, 7.477, 23.69], [9.772, 7.474, 22.219], [4.524, 3.978, 22.215], [4.415, 7.473, 19.948], [9.675, 3.972, 20.092], [7.361, 6.98, 18.411], [5.537, 3.419, 18.624], [0.385, 5.725, 21.932], [7.308, 4.152, 19.294], [4.224, 2.026, 17.746], [0.222, 8.521, 17.016], [0.384, 2.225, 21.934], [5.488, 0.201, 18.173], [4.366, 4.134, 20.094], [1.963, 7.632, 19.221], [0.716, 7.474, 23.744], [1.861, 9.223, 23.318], [9.773, 3.974, 22.22], [6.274, 9.114, 16.904], [8.406, 7.477, 23.694], [8.406, 0.475, 23.692], [6.682, 1.689, 18.948], [8.297, 9.126, 19.647], [4.524, 0.478, 22.216], [2.813, 0.727, 16.457], [5.635, 9.228, 21.928], [9.499, 1.96, 17.849], [8.357, 5.729, 21.734], [2.411, 6.33, 16.349], [3.001, 2.265, 15.197], [6.288, 3.634, 16.776], [1.237, 7.723, 14.108], [1.463, 6.456, 10.144], [1.596, 2.044, 12.529], [8.624, 1.584, 12.212], [5.256, 9.072, 14.905], [1.515, 10.115, 13.026], [9.441, 7.493, 20.082], [6.628, 5.633, 13.741], [8.664, 7.813, 16.416], [9.615, 5.916, 17.678], [8.933, 3.896, 15.995], [3.591, 8.498, 13.188], [5.913, 1.419, 12.244], [10.356, 1.047, 13.731], [2.898, 3.697, 13.385], [1.263, 5.017, 13.689]]}, "structure_after_r2SCAN": {"cell_angstrom": [10.5, 10.5, 29.0], "elements": "Si Si O O Si O Si O O O O O Si O O O Si O O O O Si O O Si O O O O O Si O O O O O O Si O O Si O O O Si O O O O O O Si O Si O O O Si O Si Si O Si Si Si Si Si O Si O Si O O O O Hf O Hf O O Hf O O Hf Hf Hf O Hf Hf O Hf O O O O O O O O Hf Hf O O O Hf Hf O Hf O O O O O Hf O O Hf Hf O O O Hf O O O O O Hf O O O Hf Hf O O O O Hf Hf Hf O O O O O O O Y O O Y O O Tl Y O Tl O Y Y Y O", "tags": "111011001010100101001111001110011000111011100111001000000111101000000110222122221111121121111222212122212212221121122211112111211122212211212121111111111111111111", "positions_angstrom": [[9.022, 7.304, 11.46], [8.727, 2.172, 10.698], [9.602, 7.598, 9.949], [8.092, 8.083, 7.721], [0.303, 3.076, 8.998], [10.36, 6.654, 12.104], [3.524, 4.917, 7.746], [3.116, 3.634, 6.802], [4.321, 3.332, 11.56], [4.098, 6.416, 5.254], [4.068, 4.679, 15.01], [0.769, 2.7, 5.825], [2.18, 8.945, 13.828], [2.774, 8.664, 6.224], [2.64, 6.227, 7.387], [8.534, 8.672, 12.077], [5.498, 5.743, 5.886], [0.614, 4.549, 9.508], [1.29, 6.825, 5.298], [4.812, 10.078, 5.818], [2.448, 0.27, 10.512], [3.845, 5.903, 16.062], [4.169, 8.742, 10.523], [1.838, 8.417, 9.365], [6.309, 0.128, 6.012], [5.06, 5.32, 7.393], [7.293, 8.101, 14.402], [3.037, 6.453, 11.427], [3.518, 4.471, 9.288], [6.863, 2.955, 7.456], [2.055, 2.389, 6.781], [5.276, 2.29, 9.364], [7.88, 6.186, 11.274], [10.346, 6.828, 7.64], [1.585, 2.335, 8.339], [8.13, 5.674, 8.734], [0.721, 0.901, 15.706], [2.465, 0.736, 12.057], [5.98, 4.775, 10.044], [6.619, 6.899, 5.83], [7.884, 9.273, 13.458], [10.216, 2.057, 10.121], [9.595, 6.452, 14.743], [3.594, 10.123, 8.253], [2.75, 7.057, 5.993], [8.274, 3.732, 10.632], [7.614, 1.419, 9.723], [5.544, 7.202, 12.275], [6.418, 1.572, 5.253], [9.166, 7.465, 5.398], [6.577, 10.172, 13.149], [3.431, 10.082, 6.647], [10.021, 4.987, 5.888], [7.791, 7.989, 6.113], [2.642, 0.963, 6.283], [6.151, 4.342, 5.279], [6.517, 0.387, 7.597], [4.126, 7.617, 11.748], [2.811, 9.611, 15.146], [2.985, 9.48, 9.648], [4.749, 3.718, 10.081], [9.66, 3.036, 7.808], [7.547, 5.069, 10.138], [9.029, 7.041, 8.56], [10.364, 6.546, 6.028], [6.956, 3.012, 5.822], [6.589, 1.735, 8.483], [8.534, 3.008, 5.426], [9.867, 3.431, 6.234], [9.064, 10.002, 14.281], [0.32, 6.392, 13.728], [7.341, 9.453, 5.56], [5.882, 7.561, 23.478], [8.274, 9.31, 21.471], [3.074, 0.56, 23.426], [3.065, 5.818, 19.4], [5.553, 2.311, 21.667], [9.691, 0.557, 21.956], [5.881, 0.562, 23.479], [3.025, 9.312, 21.469], [0.902, 6.81, 17.422], [1.529, 5.182, 18.484], [4.95, 0.64, 15.778], [4.996, 2.702, 15.411], [10.314, 0.235, 17.386], [7.026, 9.31, 23.056], [1.691, 0.238, 18.162], [8.501, 2.422, 19.299], [4.44, 7.561, 21.952], [3.942, 0.721, 12.651], [2.851, 9.47, 19.339], [4.28, 0.342, 19.731], [4.855, 7.154, 15.809], [5.553, 5.81, 21.666], [3.024, 2.312, 21.469], [0.632, 0.558, 23.482], [3.024, 5.814, 21.47], [5.993, 2.665, 13.78], [8.322, 4.062, 23.43], [8.571, 5.728, 19.237], [1.778, 5.808, 23.057], [5.881, 4.062, 23.48], [0.302, 9.31, 21.669], [3.901, 9.368, 17.637], [7.027, 5.81, 23.057], [1.777, 2.309, 23.057], [4.339, 5.629, 17.656], [7.026, 2.31, 23.057], [0.632, 4.059, 23.485], [3.073, 4.061, 23.425], [8.55, 9.777, 17.551], [6.297, 9.3, 19.132], [8.274, 2.312, 21.472], [5.424, 7.728, 17.868], [9.326, 0.466, 19.753], [3.074, 7.561, 23.428], [9.69, 7.558, 21.957], [4.441, 4.062, 21.952], [4.312, 7.565, 19.697], [9.603, 4.056, 19.832], [7.261, 7.034, 18.19], [5.466, 3.459, 18.423], [0.302, 5.809, 21.67], [7.223, 4.207, 19.082], [4.156, 2.066, 17.532], [0.12, 8.608, 16.839], [0.301, 2.309, 21.672], [5.46, 0.253, 17.942], [4.283, 4.223, 19.841], [1.894, 7.677, 18.944], [0.634, 7.559, 23.482], [1.778, 9.308, 23.056], [9.69, 4.058, 21.958], [6.246, 9.129, 16.657], [8.323, 7.561, 23.431], [8.323, 0.559, 23.429], [6.625, 1.743, 18.72], [8.213, 9.193, 19.41], [4.441, 0.562, 21.954], [2.766, 0.791, 16.302], [5.552, 9.312, 21.666], [9.41, 2.047, 17.596], [8.274, 5.813, 21.472], [2.315, 6.388, 16.087], [2.971, 2.311, 15.002], [6.183, 3.735, 16.584], [1.162, 7.757, 13.986], [1.395, 6.482, 10.099], [1.592, 2.059, 12.432], [8.609, 1.605, 12.184], [5.193, 9.144, 14.699], [1.47, 10.125, 12.906], [9.368, 7.57, 19.82], [6.562, 5.638, 13.68], [8.539, 7.914, 16.245], [9.52, 5.977, 17.455], [8.999, 3.964, 15.769], [3.516, 8.452, 13.071], [5.883, 1.463, 12.124], [10.324, 1.096, 13.648], [2.796, 3.783, 13.256], [1.129, 5.017, 13.635]]}, "run_times": ["melt and quench of 2 cells with the learned potential PET-MAD, 64 runs (162 atoms): 1,993 to 5,493 s each on 4 vCPUs (AMD EPYC, Intel Xeon).", "r²SCAN relaxation, 126 runs (162 atoms): 98 to 1,571 s each on 16 vCPUs (AMD EPYC, Intel Xeon).", "HSE06 single point, 3 runs (162 atoms): 834 to 1,563 s each on 16 vCPUs (Intel Xeon)."]}